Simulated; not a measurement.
{"series": "Sc on Al's site in Al2O3, at each charge, as a scatterer of heat", "what_changes": "the charge", "about": "These values are gathered from the members' own records, and the series may have further members that aren't given here. A pair of members is compared in the methods that have both. The methods disagree on it if two put it in opposite orders, each by more than any stated margin, and it's otherwise too close to tell if one is within that margin. Signs are counted likewise. A percentage is null where the mean size is within the margin. Agreement between methods doesn't show that they're right.", "quantities": [{"quantity": "the thermal resistivity that 1e20 defects per cm³ add at 300 K, in m K/kW", "methods_and_checks": ["Each value is from VASP's force constants in that method, our T-matrix for one defect, and phono3py's Boltzmann equation, with our own sum over the three lowest branches. HSE06 and PBEsol take part of their force constants from r²SCAN, so the three aren't independent. Scattering by free carriers is left out, and for dopants that give them the measured added resistivity is typically four times r²SCAN's. For other impurities r²SCAN's is typically off by a factor of 1.6, either way. Both missed our pass mark of 1.5. Defects nearly always lower the conductivity, so the tally of signs says little here."], "members": [{"member": "a charge of 0", "r²SCAN": 3.64, "HSE06": 3.4, "PBEsol": 3.72}, {"member": "a charge of −1", "r²SCAN": 4.69, "PBEsol": 4.63}], "agreement": {"all methods": {"on_each_member's_sign": {"agree": 2, "disagree": 0}, "on_each_pair's_order": {"agree": 1, "disagree": 0}}, "PBEsol against r²SCAN": {"on_each_member's_sign": {"agree": 2, "disagree": 0}, "on_each_pair's_order": {"agree": 1, "disagree": 0}, "mean_difference": 0.01, "mean_absolute_difference_as_percent_of_the_mean_size": 1.7, "mean_absolute_difference_in_changes_between_members_as_percent_of_their_mean_size": 13.3}}}, {"quantity": "the fall in the conductivity, as a mean over directions, at 300 K with 1e20 defects per cm³, in per cent", "methods_and_checks": ["Each value is from VASP's force constants in that method, our T-matrix for one defect, and phono3py's Boltzmann equation, with our own sum over the three lowest branches. HSE06 and PBEsol take part of their force constants from r²SCAN, so the three aren't independent. Scattering by free carriers is left out, and for dopants that give them the measured added resistivity is typically four times r²SCAN's. For other impurities r²SCAN's is typically off by a factor of 1.6, either way. Both missed our pass mark of 1.5. Defects nearly always lower the conductivity, so the tally of signs says little here."], "members": [{"member": "a charge of 0", "r²SCAN": 12.4, "HSE06": 11.1, "PBEsol": 11.8}, {"member": "a charge of −1", "r²SCAN": 15.4, "PBEsol": 14.2}], "agreement": {"margin": 1.0, "all methods": {"on_each_member's_sign": {"agree": 2, "disagree": 0}, "on_each_pair's_order": {"agree": 1, "disagree": 0}}, "PBEsol against r²SCAN": {"on_each_member's_sign": {"agree": 2, "disagree": 0}, "on_each_pair's_order": {"agree": 1, "disagree": 0}, "mean_difference": -0.9, "mean_absolute_difference_as_percent_of_the_mean_size": 6.5, "mean_absolute_difference_in_changes_between_members_as_percent_of_their_mean_size": 20.0}}}, {"quantity": "the guest's mean stiffness against being moved alone, as a change in per cent from that of the atom that it replaces", "methods_and_checks": ["Each value is from VASP's force constants in that method, our T-matrix for one defect, and phono3py's Boltzmann equation, with our own sum over the three lowest branches. HSE06 and PBEsol take part of their force constants from r²SCAN, so the three aren't independent. Scattering by free carriers is left out, and for dopants that give them the measured added resistivity is typically four times r²SCAN's. For other impurities r²SCAN's is typically off by a factor of 1.6, either way. Both missed our pass mark of 1.5."], "members": [{"member": "a charge of 0", "r²SCAN": 13.0, "HSE06": 15.0, "PBEsol": 12.0}, {"member": "a charge of −1", "r²SCAN": -7.0, "PBEsol": -5.0}], "agreement": {"margin": 2.0, "all methods": {"on_each_member's_sign": {"agree": 2, "disagree": 0}, "on_each_pair's_order": {"agree": 1, "disagree": 0}}, "PBEsol against r²SCAN": {"on_each_member's_sign": {"agree": 2, "disagree": 0}, "on_each_pair's_order": {"agree": 1, "disagree": 0}, "mean_difference": 0.5, "mean_absolute_difference_as_percent_of_the_mean_size": 15.0, "mean_absolute_difference_in_changes_between_members_as_percent_of_their_mean_size": 15.0}}}]}